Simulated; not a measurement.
{"material": "amorphous Sc₀.₆La₀.₄O₁.₅ on monolayer MoS₂", "family": "amorphous insulators on monolayer channels", "design": {"channel": "MoS2", "host": "Sc", "guest": "La", "share": 0.4, "nitrogen": 0}, "what": "one periodic stack of amorphous Sc₀.₆La₀.₄O₁.₅ and monolayer MoS₂, with two interfaces", "formula": "La18Mo12Sc26H8O70S24", "method": "A stack is periodic, with one perfect trigonal prismatic sheet of 12 formula units between the two faces of a film of the insulator. The film was melted and quenched alone by the learned potential PET-MAD, with every mass set to 25 u, and four hydrogens on each face, which extra anions balance (two H₂O in an oxide). Restraints kept it within 21 Å, the anions apart, and each hydrogen on an anion near its face. That potential, with D3's dispersion, laid the sheet on the film and set the stack's height. Then r²SCAN+rVV10 relaxed its atoms for up to about eight steps at Γ, and r²SCAN at one other k-point lined up the sheet and the film's middle by the potentials at their atoms. The insulator's edges are medians over 6 cells of the glass alone, which PET-MAD quenched and r²SCAN relaxed. They are from PBE0 with 1/ε∞ of exact exchange, in one snapshot of PET-MAD's zero-point and 300 K vibrations. The sheet is cut from the 2H crystal, as r²SCAN+rVV10 relaxes that. Its edges are the free sheet's in HSE06, each moved as spin–orbit coupling moves r²SCAN's. The code is our DFT code, but for the crystal, the spin–orbit shifts and the glass's ε∞, which are VASP's.", "check_against_measurements": {"summary": "This method failed its check, against 20 barriers for holes by photoemission on MoS₂ and WS₂ of one or more layers. A change of insulator was 1.31 eV off (root mean square), where 0.5 was allowed and predicting no change gives 1.28. The values were 1.0 eV off, and the worst, one each of TiO₂ and ZnO, 2.5 eV. Three changes of channel on silica were 0.95 eV off, against 0.57. Six conduction edges by internal photoemission were from 0.4 eV too low to 1.4 eV too high. These figures are from before hydrogen was tethered to the anions in the melt. The channel's gap, which the barrier for electrons subtracts, is unchecked, as are the density, the permittivity and the bonds.", "properties": {}}, "caveats": ["The barriers rest on the dipoles of the film's faces, which the potential and the assumed amount of hydrogen set, and the standard errors leave that out. The potential feels no long-range field, and nothing keeps a film unpolarised. So a stack's barriers are for the film's middle, between faces whose own can differ by 2 eV. An insulator that is grown on a sheet may meet it quite differently, and its screening of the sheet's gap isn't included.", "A stack has a gap if r²SCAN gives it over 0.3 eV at its one k-point. The others are averaged in, and the mean is unsound if they are the majority.", "By our own rule, a cell is partly crystallised if its cations' strongest Bragg peak is over half a perfect crystal's. Glassy ones have 0.15 to 0.4 of it, and some lie between.", "The hybrid's gaps of these glasses can miss those of real films by about 2 eV either way. Silica's is 9.9 eV against a measured 8.9 (Afanas'ev and Stesmans, 2000).", "The quick quench leaves defects in some films, such as molecules of water, or silicon with under four anions."], "this_stack": {"electron_barrier_ev": 3.572, "hole_barrier_ev": -0.041, "r2scan_gap_at_one_k_point_ev": 0.668}, "mean_of_all_stacks": {"electron_barrier_ev": 3.569, "hole_barrier_ev": -0.037, "percent_with_a_gap": 100.0}, "partly_crystallised": false, "strongest_bragg_peak_of_the_cations": 0.228, "closest_pair_across_without_hydrogen": {"atoms": "S–O", "angstrom": 2.95}, "hydrogens_on_no_anion": 0, "oxygens_with_two_or_more_hydrogens": 1, "quench_ps": 14.4, "structure_from_learned_potential": {"lattice_angstrom": [[11.0, 0.0, 0.0], [-5.5, 9.526, 0.0], [0.0, 0.0, 23.511]], "sites_fractional": [["Mo", 0.1651, 0.6828, 0.0479], ["S", 0.8319, 0.3513, 0.9807], ["S", 0.8302, 0.3498, 0.1124], ["Mo", 0.3312, 0.0176, 0.0467], ["S", 0.0003, 0.6859, 0.9829], ["S", 0.997, 0.6843, 0.1137], ["Mo", 0.1626, 0.1833, 0.0461], ["S", 0.8315, 0.8501, 0.9803], ["S", 0.8304, 0.8534, 0.1123], ["Mo", 0.3281, 0.5163, 0.0466], ["S", 0.9983, 0.1858, 0.9794], ["S", 0.9964, 0.1835, 0.1122], ["Mo", 0.4957, 0.8504, 0.0462], ["S", 0.1642, 0.5182, 0.9807], ["S", 0.1632, 0.5161, 0.1137], ["Mo", 0.4964, 0.349, 0.0458], ["S", 0.1655, 0.0182, 0.981], ["S", 0.1648, 0.0188, 0.1131], ["Mo", 0.6652, 0.6844, 0.0463], ["S", 0.3296, 0.3509, 0.9802], ["S", 0.3278, 0.349, 0.1116], ["Mo", 0.8318, 0.0187, 0.0452], ["S", 0.4967, 0.6831, 0.9803], ["S", 0.4972, 0.684, 0.112], ["Mo", 0.6621, 0.1854, 0.0455], ["S", 0.3291, 0.849, 0.9809], ["S", 0.3312, 0.8515, 0.1133], ["Mo", 0.831, 0.517, 0.0471], ["S", 0.4953, 0.1828, 0.979], ["S", 0.4972, 0.1841, 0.1126], ["Mo", 0.998, 0.8524, 0.0475], ["S", 0.6653, 0.5175, 0.9801], ["S", 0.664, 0.5169, 0.1118], ["Mo", 0.9986, 0.3511, 0.0466], ["S", 0.6616, 0.0176, 0.9798], ["S", 0.6643, 0.02, 0.1097], ["O", 0.5061, 0.0294, 0.8086], ["La", 0.9754, 0.8465, 0.5355], ["O", 0.8002, 0.8858, 0.3214], ["O", 0.0322, 0.0409, 0.2425], ["Sc", 0.2236, 0.1591, 0.5526], ["O", 0.4949, 0.7564, 0.3262], ["Sc", 0.6464, 0.2249, 0.7874], ["Sc", 0.6161, 0.5012, 0.7913], ["O", 0.8035, 0.1453, 0.3348], ["O", 0.0093, 0.2609, 0.4458], ["Sc", 0.6418, 0.6083, 0.5257], ["O", 0.9229, 0.2413, 0.6513], ["La", 0.4569, 0.2352, 0.6689], ["O", 0.6786, 0.3795, 0.8446], ["O", 0.5583, 0.1627, 0.5911], ["O", 0.0768, 0.1784, 0.3506], ["La", 0.5669, 0.9988, 0.3337], ["Sc", 0.0503, 0.3331, 0.8037], ["Sc", 0.4898, 0.948, 0.7128], ["Sc", 0.7182, 0.1408, 0.6256], ["O", 0.0745, 0.5013, 0.8459], ["O", 0.3389, 0.0182, 0.7193], ["Sc", 0.642, 0.8645, 0.5568], ["O", 0.2511, 0.7939, 0.8432], ["Sc", 0.918, 0.5275, 0.4612], ["O", 0.3592, 0.2367, 0.3702], ["O", 0.7817, 0.7134, 0.226], ["La", 0.7617, 0.5131, 0.2609], ["Sc", 0.2981, 0.6499, 0.3598], ["O", 0.1403, 0.6007, 0.301], ["Sc", 0.9364, 0.4154, 0.7009], ["O", 0.1025, 0.8182, 0.7548], ["O", 0.0227, 0.0769, 0.5823], ["La", 0.2662, 0.0139, 0.4145], ["O", 0.8567, 0.4844, 0.3746], ["O", 0.4863, 0.6517, 0.5429], ["O", 0.2187, 0.5285, 0.5975], ["O", 0.7203, 0.3071, 0.4786], ["O", 0.9614, 0.7464, 0.6444], ["O", 0.2407, 0.0242, 0.6146], ["La", 0.6059, 0.3453, 0.3859], ["O", 0.6229, 0.8861, 0.7523], ["O", 0.2561, 0.4499, 0.337], ["O", 0.3843, 0.1384, 0.5122], ["La", 0.0033, 0.2771, 0.5411], ["O", 0.723, 0.7479, 0.6036], ["La", 0.2183, 0.2653, 0.2734], ["O", 0.7551, 0.8031, 0.4903], ["O", 0.064, 0.9029, 0.3564], ["La", 0.2669, 0.3483, 0.4225], ["O", 0.8315, 0.4398, 0.6359], ["Sc", 0.7577, 0.58, 0.6302], ["O", 0.3441, 0.7438, 0.7487], ["Sc", 0.2878, 0.6352, 0.6721], ["O", 0.5579, 0.4397, 0.5896], ["Sc", 0.0591, 0.7087, 0.3629], ["La", 0.9964, 0.3651, 0.3471], ["O", 0.8298, 0.5942, 0.5435], ["O", 0.9975, 0.7307, 0.4484], ["O", 0.4835, 0.4377, 0.2324], ["O", 0.1297, 0.4529, 0.7365], ["O", 0.8021, 0.6718, 0.819], ["Sc", 0.0163, 0.598, 0.5933], ["O", 0.521, 0.1053, 0.4093], ["O", 0.2561, 0.347, 0.5266], ["O", 0.915, 0.5351, 0.7622], ["Sc", 0.8238, 0.0197, 0.7821], ["O", 0.6369, 0.5614, 0.3302], ["Sc", 0.1795, 0.8549, 0.6702], ["O", 0.8443, 0.232, 0.7847], ["La", 0.2691, 0.991, 0.8143], ["O", 0.5661, 0.4585, 0.4664], ["O", 0.7359, 0.936, 0.8573], ["O", 0.8646, 0.9011, 0.7222], ["O", 0.0409, 0.1512, 0.7816], ["O", 0.6939, 0.5979, 0.7105], ["O", 0.4747, 0.5698, 0.8061], ["O", 0.9698, 0.6867, 0.2849], ["O", 0.4551, 0.6089, 0.6686], ["O", 0.0193, 0.2853, 0.2551], ["O", 0.1704, 0.7838, 0.5556], ["O", 0.4779, 0.9042, 0.5188], ["La", 0.2779, 0.6572, 0.5035], ["O", 0.0134, 0.8817, 0.8636], ["Sc", 0.37, 0.9705, 0.569], ["Sc", 0.3723, 0.4765, 0.5977], ["O", 0.2892, 0.836, 0.3689], ["Sc", 0.5759, 0.3079, 0.5284], ["O", 0.7589, 0.0836, 0.5426], ["O", 0.6702, 0.9633, 0.2367], ["O", 0.6039, 0.2436, 0.289], ["O", 0.1194, 0.5746, 0.417], ["O", 0.0986, 0.6259, 0.6746], ["O", 0.5167, 0.3059, 0.7592], ["Sc", 0.8812, 0.0867, 0.2683], ["O", 0.2774, 0.283, 0.6385], ["Sc", 0.8961, 0.7304, 0.7408], ["La", 0.585, 0.6977, 0.2496], ["La", 0.8907, 0.5397, 0.8662], ["O", 0.6346, 0.1602, 0.702], ["O", 0.3933, 0.6114, 0.4287], ["Sc", 0.9506, 0.859, 0.2827], ["Sc", 0.6316, 0.0767, 0.4723], ["O", 0.02, 0.4945, 0.5251], ["O", 0.6357, 0.9329, 0.6395], ["La", 0.6228, 0.712, 0.3972], ["La", 0.9199, 0.0281, 0.4088], ["La", 0.475, 0.8016, 0.8356], ["O", 0.1137, 0.0538, 0.4773], ["Sc", 0.6541, 0.7743, 0.684], ["O", 0.6658, 0.9562, 0.4209], ["O", 0.3576, 0.8479, 0.6432], ["La", 0.054, 0.1311, 0.6769], ["Sc", 0.142, 0.6488, 0.7789], ["H", 0.5212, 0.2296, 0.2692], ["H", 0.1223, 0.6379, 0.2672], ["H", 0.6482, 0.9944, 0.2018], ["H", 0.4724, 0.4137, 0.1926], ["H", 0.4208, 0.5508, 0.7713], ["H", 0.9185, 0.8081, 0.8481], ["H", 0.9956, 0.9107, 0.8998], ["H", 0.7773, 0.9648, 0.8943]]}, "structure_after_r2scan": {"lattice_angstrom": [[11.0, 0.0, 0.0], [-5.5, 9.526, 0.0], [0.0, 0.0, 23.511]], "sites_fractional": [["Mo", 0.1657, 0.7232, 0.0492], ["S", 0.8333, 0.3894, 0.9838], ["S", 0.8313, 0.3897, 0.1156], ["Mo", 0.3318, 0.057, 0.0485], ["S", 0.0001, 0.725, 0.9832], ["S", 0.9989, 0.7236, 0.1164], ["Mo", 0.1634, 0.2221, 0.0484], ["S", 0.8348, 0.8905, 0.9826], ["S", 0.8325, 0.8909, 0.1159], ["Mo", 0.3306, 0.5563, 0.0481], ["S", 0.9988, 0.224, 0.9816], ["S", 0.9983, 0.2219, 0.116], ["Mo", 0.4982, 0.8905, 0.048], ["S", 0.1646, 0.5569, 0.9824], ["S", 0.1661, 0.5565, 0.1161], ["Mo", 0.4981, 0.3898, 0.0471], ["S", 0.1648, 0.0563, 0.9825], ["S", 0.1659, 0.0574, 0.1159], ["Mo", 0.667, 0.724, 0.0482], ["S", 0.3297, 0.3891, 0.9814], ["S", 0.3299, 0.3891, 0.1138], ["Mo", 0.833, 0.0573, 0.0482], ["S", 0.4988, 0.7233, 0.9817], ["S", 0.4987, 0.7235, 0.1143], ["Mo", 0.6638, 0.224, 0.048], ["S", 0.3309, 0.8897, 0.9821], ["S", 0.3329, 0.8909, 0.1154], ["Mo", 0.8325, 0.5579, 0.0491], ["S", 0.4973, 0.2226, 0.981], ["S", 0.4982, 0.2245, 0.1147], ["Mo", 0.9993, 0.8907, 0.0498], ["S", 0.667, 0.5576, 0.9812], ["S", 0.6641, 0.5558, 0.1141], ["Mo", 0.0002, 0.3896, 0.0495], ["S", 0.6651, 0.0575, 0.9817], ["S", 0.665, 0.0589, 0.1131], ["O", 0.5078, 0.0187, 0.8103], ["La", 0.9719, 0.8296, 0.5387], ["O", 0.7953, 0.8694, 0.3162], ["O", 0.0391, 0.0248, 0.2352], ["Sc", 0.2243, 0.1439, 0.5536], ["O", 0.4887, 0.743, 0.3234], ["Sc", 0.6475, 0.2149, 0.7882], ["Sc", 0.6224, 0.4932, 0.7917], ["O", 0.7913, 0.1562, 0.3167], ["O", 0.0232, 0.2445, 0.4418], ["Sc", 0.6378, 0.5922, 0.5247], ["O", 0.9224, 0.2299, 0.6513], ["La", 0.4585, 0.2222, 0.6691], ["O", 0.6849, 0.3728, 0.8472], ["O", 0.5588, 0.1495, 0.5914], ["O", 0.0345, 0.1451, 0.3356], ["La", 0.5698, 0.9913, 0.3275], ["Sc", 0.0487, 0.3192, 0.8048], ["Sc", 0.4904, 0.935, 0.7116], ["Sc", 0.7185, 0.1275, 0.6251], ["O", 0.0685, 0.4829, 0.8484], ["O", 0.3389, 0.0049, 0.719], ["Sc", 0.6406, 0.8491, 0.5564], ["O", 0.2454, 0.7732, 0.8457], ["Sc", 0.9144, 0.5131, 0.4627], ["O", 0.3476, 0.2188, 0.3701], ["O", 0.79, 0.6991, 0.2225], ["La", 0.7671, 0.4999, 0.2654], ["Sc", 0.2931, 0.6347, 0.358], ["O", 0.1343, 0.5764, 0.2992], ["Sc", 0.9319, 0.3985, 0.7027], ["O", 0.1026, 0.8038, 0.755], ["O", 0.0238, 0.0643, 0.5841], ["La", 0.2685, 0.9985, 0.4158], ["O", 0.8547, 0.4755, 0.3733], ["O", 0.4833, 0.6363, 0.5434], ["O", 0.216, 0.5168, 0.5984], ["O", 0.7184, 0.2914, 0.4764], ["O", 0.9605, 0.7312, 0.6444], ["O", 0.2419, 0.0104, 0.6141], ["La", 0.6029, 0.3289, 0.3862], ["O", 0.62, 0.8711, 0.752], ["O", 0.247, 0.4267, 0.3402], ["O", 0.3868, 0.1256, 0.5123], ["La", 0.0006, 0.2577, 0.5381], ["O", 0.7224, 0.7335, 0.6029], ["La", 0.2234, 0.2552, 0.2743], ["O", 0.7502, 0.789, 0.4903], ["O", 0.059, 0.8932, 0.358], ["La", 0.2845, 0.3484, 0.4273], ["O", 0.8298, 0.4267, 0.6377], ["Sc", 0.7559, 0.565, 0.6301], ["O", 0.3422, 0.7342, 0.749], ["Sc", 0.2865, 0.6212, 0.6729], ["O", 0.5558, 0.426, 0.5896], ["Sc", 0.054, 0.6942, 0.3658], ["La", 0.9944, 0.3486, 0.3484], ["O", 0.8231, 0.5741, 0.5429], ["O", 0.9947, 0.7174, 0.4497], ["O", 0.4834, 0.4242, 0.2309], ["O", 0.1287, 0.4395, 0.7381], ["O", 0.8095, 0.6686, 0.8197], ["Sc", 0.0181, 0.5794, 0.5952], ["O", 0.5198, 0.0884, 0.4064], ["O", 0.2543, 0.3331, 0.5289], ["O", 0.9122, 0.5222, 0.7638], ["Sc", 0.8197, 0.0101, 0.7807], ["O", 0.6391, 0.5531, 0.3291], ["Sc", 0.1797, 0.8414, 0.6692], ["O", 0.8452, 0.222, 0.7811], ["La", 0.2712, 0.9758, 0.8136], ["O", 0.5573, 0.4395, 0.4658], ["O", 0.7322, 0.9333, 0.8581], ["O", 0.8645, 0.8921, 0.722], ["O", 0.0345, 0.1333, 0.7878], ["O", 0.696, 0.5886, 0.7111], ["O", 0.4791, 0.5603, 0.8067], ["O", 0.9806, 0.6806, 0.2842], ["O", 0.4547, 0.5967, 0.6696], ["O", 0.0351, 0.277, 0.244], ["O", 0.1689, 0.768, 0.5575], ["O", 0.4769, 0.8905, 0.5162], ["La", 0.2744, 0.6424, 0.5035], ["O", 0.0223, 0.8945, 0.8655], ["Sc", 0.3714, 0.9564, 0.5685], ["Sc", 0.3713, 0.4631, 0.5989], ["O", 0.2781, 0.8145, 0.3694], ["Sc", 0.5779, 0.2942, 0.5292], ["O", 0.7563, 0.0688, 0.5416], ["O", 0.6761, 0.9455, 0.2298], ["O", 0.5876, 0.2351, 0.2862], ["O", 0.1125, 0.5574, 0.4184], ["O", 0.098, 0.6123, 0.6773], ["O", 0.5235, 0.2976, 0.7601], ["Sc", 0.8913, 0.083, 0.2654], ["O", 0.2785, 0.2701, 0.6401], ["Sc", 0.8974, 0.7228, 0.7401], ["La", 0.5948, 0.6905, 0.2494], ["La", 0.8966, 0.5375, 0.8667], ["O", 0.6351, 0.1467, 0.7026], ["O", 0.3944, 0.6045, 0.4275], ["Sc", 0.9543, 0.8493, 0.2802], ["Sc", 0.6329, 0.0618, 0.4692], ["O", 0.0145, 0.4749, 0.5259], ["O", 0.6349, 0.9195, 0.6394], ["La", 0.6237, 0.7088, 0.3957], ["La", 0.9339, 0.0065, 0.4081], ["La", 0.4739, 0.7877, 0.8338], ["O", 0.1153, 0.0374, 0.4798], ["Sc", 0.6545, 0.7616, 0.6835], ["O", 0.6823, 0.9578, 0.4147], ["O", 0.3577, 0.8344, 0.6431], ["La", 0.055, 0.1245, 0.6775], ["Sc", 0.1395, 0.634, 0.7783], ["H", 0.5082, 0.2366, 0.2693], ["H", 0.0996, 0.6244, 0.2752], ["H", 0.649, 0.9877, 0.2003], ["H", 0.4777, 0.3972, 0.1916], ["H", 0.4263, 0.54, 0.7714], ["H", 0.9321, 0.8136, 0.8498], ["H", 0.0038, 0.9715, 0.8707], ["H", 0.7672, 0.9766, 0.8944]]}, "definitions": "The barrier for holes is the channel's valence edge less the insulator's, and that for electrons is the insulator's conduction edge less the channel's. By our own rule, the glass's valence edge passes over one filled level for every 20 anions, which in oxides usually puts it 0.2 to 0.7 eV under the highest, and with nitrogen can put it further. Its conduction edge passes over up to as many empty levels that are spread over fewer than ten atoms.", "run_times": ["r²SCAN and HSE06 on the channel in our DFT code, 2 runs (3 to 12 atoms): 8 to 30 s each on 16 vCPUs (AMD EPYC, Intel Xeon).", "melt, quench and vibrations of the glass with PET-MAD, 6 runs (100 atoms): 1,692 to 2,012 s each on 4 vCPUs (AMD EPYC).", "r²SCAN relaxation of the glass in our DFT code, 6 runs (100 atoms): 200 to 399 s each on 16 vCPUs (AMD EPYC, Intel Xeon).", "levels of the glass in our DFT code, once with HSE06 and twice with dielectric-dependent PBE0, 6 runs (100 atoms): 235 to 506 s each on 16 vCPUs (AMD EPYC, Intel Xeon).", "melt and quench of the film with PET-MAD, 16 runs (122 atoms): 839 to 2,504 s each on 4 vCPUs (AMD EPYC, Intel Xeon).", "relaxation of the sheet on the film with PET-MAD and D3, 16 runs (158 atoms): 248 to 758 s each on 4 vCPUs (AMD EPYC, Intel Xeon).", "r²SCAN+rVV10 relaxation of the stack in our DFT code, 15 runs (158 atoms): 78 to 184 s each on 16 vCPUs (AMD EPYC, Intel Xeon).", "r²SCAN+rVV10 relaxation of the stack in our DFT code, with no result as it stopped with an error, 2 runs: 358 to 585 s each on 16 vCPUs (AMD EPYC)."]}